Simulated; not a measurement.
{"formula": "AgCd2GaS4", "space_group": "I-42m", "property": "point defect", "of": {"defect": "Ag vacancy"}, "method": {"name": "r²SCAN supercell at one k-point, searched from several starting structures in PBEsol, corrected for its size, and set against HSE06's band edges", "program": "VASP 6.6.1, with our DFT code for the band edges and the permittivity, and pydefect 0.10.1 for the correction", "known_error": "This sort of defect wasn't checked systematically, but donors' levels deeper than 0.1 eV were 0.4 eV from measured ones on average, and anion vacancies' 0.6 eV, and localised holes were up to 0.8 eV too deep; formation energies were 0.5 eV off for Schottky and Frenkel pairs, nearly all in halides, and a like calculation of neutral oxygen vacancies was 0.8 eV off."}, "notes": ["Charges from +1 to −1 were calculated, in a supercell of 48 atoms whose images lie 10.7 Å apart. There, at one mean-value k-point, away from Γ, VASP relaxed eight defect structures with PBEsol, and then, with r²SCAN, the best at each charge that the defect held. A relaxation stops, often at its first step in the second functional, once it is predicted to gain under 4 meV more in the first or 8 meV in the second, and that gain is counted. One that runs out of steps may have up to 50 meV left. The size correction (after Kumagai and Oba) uses a static permittivity of 9.0 to 9.2 by axis.", "Only the nearest neighbours are listed, so longer bonds may be left out.", "The remaining notes are on the crystal's structure and ground state.", "r²SCAN puts Cu's and Ag's filled d levels too high, so such a compound's gap is typically 0.6 to 1.1 eV too narrow, and can close."], "caution": "Some of these results are doubtful; see the notes after them.", "structure": {"cell": {"a": 5.829, "c": 11.036}, "sites": [["Ag", "2a", 0, 0, 0], ["Cd", "4d", 0, 0.5, 0.25], ["Ga", "2b", 0, 0, 0.5], ["S", "8i", 0.2292, 0.2292, 0.3834]], "relaxed_in": "r²SCAN", "starting_structure": "a calculated one from the Alexandria database"}, "values": {"host_band_gap_eV": 2.1, "stable_charges": [0, -1], "further_charges_may_be_stable": true, "transition_levels": [{"charges": "0/-1", "above_valence_band_eV": 0.34, "below_conduction_band_eV": 1.77}], "formation_energy_with_fermi_level_at_valence_band_top_eV": {"+1": 1.34, "0": 1.17, "-1": 1.5}, "formation_energy_with_fermi_level_in_mid_gap_eV": 0.45, "growth_for_these_energies": {"favours_the_defect": "most", "chemical_potentials_from_elements_at_0_K_eV": {"Ag": -0.38}, "in_equilibrium_with": ["elemental S", "solid CdS from the Materials Project", "solid AgGaS₂ from the Materials Project", "solid CdGa₂S₄ from the Materials Project"]}, "opposite_growth": {"chemical_potentials_from_elements_at_0_K_eV": {"Ag": 0.0}, "in_equilibrium_with": ["elemental Ag"], "adds_to_formation_energy_eV": 0.38}, "unpaired_electrons": {"0": 1, "-1": 0}}, "ground_state": {"method": "r²SCAN", "program": "our DFT code", "energy_above_hull_meV_per_atom": 1, "magnetic_order": "none"}, "notes_on_the_results": {"notes": ["Aligned by the mean electrostatic potential, HSE06's valence-band top lies 0.46 eV below r²SCAN's, and its conduction-band bottom 0.21 eV above r²SCAN's, whose gap is 1.43 eV with the supercell's settings. Unless it is said below, a deep level stays put while those edges move, so its depth changes by that edge's shift.", "At the level (0/−1) the hole is localised on a single Ag (one with 4 S neighbours), though it is at the point of spreading. Its energy is taken from the orbital that it empties, in the distorted cell with that orbital filled, since r²SCAN would spread it out, and moves with the valence-band top from r²SCAN to HSE06. In our tests holes that spread this far over their neighbours came out 0.2 to 0.3 eV too deep in a cell of the usual size. So this acceptor may really be shallow. It isn't known whether the defect can turn positive, since no starting structure put a second hole into the first one's distortion.", "At a charge of −1, its 4 nearest S (at first 2.58 Å away) move about 0.05 Å inwards. At a charge of 0 the defect has the localised hole. 38% of its orbital is on one Ag, with 38% in all on four S nearby. The Ag's 4 bonds to S, of 2.57 Å, shorten by between 0.02 and 0.07 Å.", "At a charge of +1 it or the atoms near it can rearrange, but the best such structure that was found misses being stable by 0.17 eV where it comes nearest: one S atom nearby moves 1.0 Å, and then has 1 S at 2.11 Å and 1 Ga at 2.41 Å, while one other S atom moves 0.9 Å.", "The following capture's numbers are only for information, and aren't settled, since the carrier is loosely trapped, and in GaN such a one's emission came out 0.8 eV too low. At a charge of 0 the defect can capture an electron from the conduction-band bottom, which frees 1.76 eV. The atoms then move, by 2.8 amu^½ Å in mass-weighted distance, and give 0.36 eV to phonons, so the emission peaks at 1.41 eV. Of that relaxation, 0.11 eV is the correction for the cell's size, mostly for the ions' polarisation beyond it. The motion and its forces are only those within the cell. By the forces that set off that motion, the phonons' mean energy is 27 meV, and so the Huang–Rhys factor is 13. That makes the band 0.23 eV wide at half its height in the cold, and 0.33 eV at 300 K. The two states' parabolas cross 1.4 eV up, which is the classical barrier to capture without light. Any error in HSE06's gap passes into these energies.", "With the Fermi level less than 0.60 eV below the conduction-band bottom its energy is below zero, so it would form until it had pushed the Fermi level back.", "Another form of this crystal is 2 meV per atom lower, so this one may be unstable to a distortion that this supercell can't hold."]}, "run_times": {"this_property": ["Our DFT code, r²SCAN single point (8 atoms, 75 k-points): 6 s on 4 vCPUs (AMD EPYC).", "Our DFT code, HSE06 single point with band energies (8 atoms, 75 k-points, bands at 2 k-points): 48 s on 16 vCPUs (AMD EPYC).", "Our DFT code, r²SCAN single point with band energies (8 atoms, 5×5×5 k-mesh, bands at 4 k-points): 8 s on 4 vCPUs (AMD EPYC).", "Our DFT code, r²SCAN DFPT Γ-point phonons, permittivity and Born charges with their ground state (8 atoms, 147 k-points, further k-points of its own for the field's response): 43 s on 16 vCPUs (AMD EPYC).", "pydefect, finite-size charge corrections, 13 runs: 2 to 3 s each on 4 vCPUs (AMD EPYC), summing to 29 s.", "Its runs, timed or not, include those on the perfect crystal, and any on an element, but not those behind its hull of competing phases."]}}